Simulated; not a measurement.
{"formula": "Fr3Ag2Br7", "space_group": "I4/mmm", "property": "optical response and colour of a metal", "method": {"name": "r²SCAN+rVV10", "program": "dft", "known_error": "In our tests on 21 metals, its reflectance near 633 nm missed the measured one by 4 percentage points in the median, but by 19 to 28 in copper, TiN and AuAl₂, and in an earlier test by 38 in VN."}, "notes": ["The spectrum is that of independent particles, without local fields or spin–orbit coupling. The free electrons' damping isn't calculated, but taken as 0.1 eV. The transitions between bands are smeared by 0.1 eV, and their lifetimes, which would smooth peaks and dips, are left out.", "A reflectance is a flat surface's at normal incidence, and the colour is that of its mirror reflection in daylight. They and ε are means over polarisations. The film is free-standing and has that mean ε, and the sunlight is AM1.5G. The sphere is far smaller than the wavelength, and a value for a range is a mean over photon energy. The dip is the lowest clear local minimum from 390 to 750 nm, and its place is only rough.", "The lowest plasmon is taken as the first energy at which ε₁ rises through zero with an ε₂ under 2, or under 5 if that zero is sharp. The strongest peak of energy loss can lie far higher.", "The remaining notes are on the crystal's structure and ground state.", "Nearly all the compounds of Fr from which the hull is built are copies of like elements' compounds, so a missing competing phase is likelier than usual."], "caution": "The crystal's structure or ground state is in some doubt; see the notes after the results.", "structure": {"cell": {"a": 5.426, "c": 28.367}, "sites": [["Fr", "2a", 0, 0, 0], ["Fr", "4e", 0, 0, 0.1814], ["Ag", "4e", 0, 0, 0.4055], ["Br", "2b", 0, 0, 0.5], ["Br", "4e", 0, 0, 0.3105], ["Br", "8g", 0, 0.5, 0.0917]], "relaxed_in": "r²SCAN+rVV10", "starting_structure": "a guess, made by putting other elements into another crystal's structure, with its cell estimated from like compounds, by learned potentials and a fit to DFT's volumes"}, "values": {"unscreened_plasma_energy_of_free_electrons_eV": 2.23, "least_unscreened_plasma_energy_over_polarisations_eV": 0.21, "polarisation_of_plasmon_and_onset": "across c", "lowest_plasmon_eV": 1.79, "interband_onset_eV": null, "width_of_clear_window_above_plasmon_eV": 0.0, "reflectance_percent": {"450 nm": 3, "550 nm": 2, "633 nm": 14, "650 nm": 15}, "permittivity_at_633_nm": {"ε1": 0.24, "ε2": 1.4}, "dip_in_reflectance": {"wavelength_nm": 520, "reflectance_percent": 1}, "interband_ε2": {"0.5 eV": 7.5, "0.75 eV": 8.9, "1 eV": 5.2, "1.25 eV": 4.6, "1.5 eV": 2.1, "2 eV": 1.2, "3 eV": 0.02, "5 eV": 0.91}, "colour_CIELAB": {"L*": 27, "a*": 32, "b*": 13, "C*": 35}, "sunlight_absorbed_by_an_opaque_piece_percent": 71, "daylight_through_a_10_nm_film_percent": 94, "width_of_hyperbolic_range_eV": 0.33, "absorption_of_a_small_sphere_in_water_um2_per_um3": {"400 to 700 nm": 6.7, "700 to 1350 nm": 29}, "mean_interband_ε2_from_800_to_2500_nm": 5.9}, "ground_state": {"method": "r²SCAN+rVV10", "program": "dft", "energy_above_hull_meV_per_atom": 9, "magnetic_order": "none"}, "notes_on_the_results": {"notes": ["The free electrons' plasma energy is 2.23 eV (2.7 across c and 0.2 along c). The plasmon is given for light polarised across c, where the crystal conducts best. With the transitions between bands, the lowest plasmon lies at 1.79 eV, where that polarisation's ε₁ rises through zero and ε₂, with the free electrons' part, is 1.6. By axis, the lowest plasmons are: 1.79 eV across c and 1.81 eV (a zero at 1.00 eV is too damped) along c.", "Up to 8 eV, the mean ε₂ of the transitions between bands has a local peak of 8.7 at 0.7 eV. For light polarised across c, the ε₂ of the transitions between bands is already over 1 at 0.3 eV, the lowest energy that is looked at, so no onset is given. But it falls under 1 higher up. Counting only energies below 5 eV, it stays there longest from 1.95 eV, and that stretch ends at 4.97 eV. It is over 1 at the plasmon, so no clear window, in which it would stay under 1, opens there.", "At 633 nm, depending on the polarisation, it reflects 12% across c and 18% along c, a contrast of 6 points.", "Between 0.5 and 5 eV, a small sphere of it in water absorbs with its most prominent peak at 1.01 eV, where its cross-section for each volume is 43 μm² per μm³ and ε is −3.6 + 1.8i for the polarisation that absorbs most. The sphere's plasmon needs ε₁ near −3.5 and a small ε₂.", "From 0.3 eV, the lowest energy that is looked at, to 0.63 eV the crystal is hyperbolic: ε₁ is negative for one polarisation and positive for another, and in both larger in size than ε₂. The loss matters least at 0.46 eV, where ε is −32 + 14i across c and 22 + 9.6i along c. Its upper end is set by the positive ε₁, and just beyond it ε is 18 + 18i along c.", "The remaining notes are on the crystal's structure and ground state.", "By the formula's charges, there are holes on its Ag or its anions, which r²SCAN+rVV10 may spread too far. So the real crystal may have moments or a gap, as most other salts with such holes do in our calculations."]}, "run_times": {"this_property": ["r²SCAN+rVV10 single point with independent-particle optics (12 atoms, 144 k-points, 111 empty bands, k·p interpolation between the k-points): 45 min on 4 vCPUs (Intel Xeon)."]}}